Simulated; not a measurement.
{"material": "amorphous Si₀.₇Ge₀.₃O₂ on GaN", "family": "amorphous insulators on GaN and silicon carbide", "design": {"channel": "GaN", "host": "Si", "guest": "Ge", "share": 0.3, "nitrogen": 0}, "what": "one periodic stack of amorphous Si₀.₇Ge₀.₃O₂ and GaN(0001), with two interfaces", "formula": "Ga120Ge12H18N120O89Si28", "method": "Quenched from the melt with the learned potential PET-MAD, and partly relaxed in r²SCAN with the channel's inner planes held. The barriers use this stack's line-up, HSE06 edges for the channel, and dielectric-dependent PBE0 edges for the vibrating glass. The channel is two mirrored halves, whose backs are capped with hydrogen and face each other across a gap.", "check_against_measurements": {"summary": "Barriers for holes were compared with 18 photoemission values from three groups, mostly of simple oxides on GaN. A change of insulator within one group's values was 0.63 eV off, against 1.03 eV for predicting no change, but among the metal oxides alone it was hardly better than predicting no change. Barriers for electrons failed the same check (1.6 eV off, no better than no change), and oxynitrides, the interface's own dipole and the other properties are unchecked.", "properties": {"barrier for holes": {"bar": "missed, with an error in a change of 0.63 eV, where 0.5 was allowed and predicting no change gives 1.03", "least_change_taken_as_resolved": "0.65 eV"}}, "failed": {"barrier for electrons": "an error in a change of 1.63 eV, against a bar of 0.50 and 1.60 for predicting no change"}}, "known_limit": "Against 12 measured cases on GaN and SiC, ten of this method's conduction edges were within about 0.8 eV, as often high as low. MgO's was about 3 eV too low, and that of an oxide of Al and Ti 1.5 eV too high. So a change in the barrier for electrons between insulators was no better than predicting none.", "caveats": ["By our own rule, a cell is partly crystallised if its cations' strongest Bragg peak is over half a perfect crystal's. Glassy ones have 0.15 to 0.4 of it, and some lie between.", "The hybrid's gaps of these glasses can miss those of real films by about 2 eV either way. Silica's is 9.9 eV against a measured 8.9 (Afanas'ev and Stesmans, 2000), and MgO's barriers on GaN are 2.3 eV for holes and 0.1 for electrons, against a measured 1.2 and 2.8 (Supardan and colleagues, 2019)."], "against_photoemission": "This very pair wasn't compared. In the check's SiO₂ on GaN, the barrier for holes is within 0.1 eV of the median of 2 series of measurements (whose values span 1.2 eV). This design may miss by another amount.", "quench_ps": 13.8, "partly_crystallised": false, "strongest_bragg_peak_of_the_cations": 0.234, "barriers_ev": {"electrons": 1.59, "holes": 3.412}, "r2scan_gap_at_one_k_point_ev": 0.037, "largest_force_left_ev_angstrom": 0.081, "structure_from_learned_potential": {"lattice_angstrom": [[9.567, 5.524, 0.0], [-9.567, 5.524, 0.0], [0.0, 0.0, 49.878]], "sites_fractional": [["Ga", 0.9986, 0.5011, 0.5591], ["Ga", 0.1626, 0.8332, 0.5634], ["Ga", 0.9964, 0.0058, 0.5652], ["Ga", 0.1597, 0.33, 0.5613], ["Ga", 0.3288, 0.6655, 0.5628], ["Ga", 0.3347, 0.1682, 0.5634], ["Ga", 0.4949, 0.4925, 0.5554], ["Ga", 0.6701, 0.8312, 0.5614], ["Ga", 0.4958, 0.0012, 0.5639], ["Ga", 0.6672, 0.3311, 0.5612], ["Ga", 0.8324, 0.6712, 0.5569], ["Ga", 0.8221, 0.1553, 0.564], ["N", 0.1655, 0.6686, 0.549], ["N", 0.3278, 0.9991, 0.5502], ["N", 0.1662, 0.1672, 0.5504], ["N", 0.3294, 0.4975, 0.55], ["N", 0.4989, 0.8316, 0.5518], ["N", 0.502, 0.3308, 0.5484], ["N", 0.661, 0.6605, 0.5483], ["N", 0.8336, 0.0, 0.5487], ["N", 0.6628, 0.163, 0.5495], ["N", 0.833, 0.504, 0.5489], ["N", 0.9976, 0.8398, 0.5505], ["N", 0.9911, 0.3278, 0.55], ["Ga", 0.167, 0.668, 0.51], ["Ga", 0.3329, 0.0001, 0.5109], ["Ga", 0.1665, 0.166, 0.5109], ["Ga", 0.331, 0.4998, 0.5095], ["Ga", 0.5, 0.834, 0.5112], ["Ga", 0.5, 0.3308, 0.5092], ["Ga", 0.6665, 0.6675, 0.5085], ["Ga", 0.8348, 0.0012, 0.5103], ["Ga", 0.6665, 0.1651, 0.5105], ["Ga", 0.833, 0.4996, 0.5092], ["Ga", 0.0019, 0.8367, 0.5103], ["Ga", 0.9977, 0.3309, 0.5103], ["N", 0.0, 0.5, 0.4976], ["N", 0.1667, 0.8333, 0.4976], ["N", 0.0, 0.0, 0.4976], ["N", 0.1667, 0.3333, 0.4976], ["N", 0.3333, 0.6667, 0.4976], ["N", 0.3333, 0.1667, 0.4976], ["N", 0.5, 0.5, 0.4976], ["N", 0.6667, 0.8333, 0.4976], ["N", 0.5, 0.0, 0.4976], ["N", 0.6667, 0.3333, 0.4976], ["N", 0.8333, 0.6667, 0.4976], ["N", 0.8333, 0.1667, 0.4976], ["Ga", 0.0, 0.5, 0.4584], ["Ga", 0.1667, 0.8333, 0.4584], ["Ga", 0.0, 0.0, 0.4584], ["Ga", 0.1667, 0.3333, 0.4584], ["Ga", 0.3333, 0.6667, 0.4584], ["Ga", 0.3333, 0.1667, 0.4584], ["Ga", 0.5, 0.5, 0.4584], ["Ga", 0.6667, 0.8333, 0.4584], ["Ga", 0.5, 0.0, 0.4584], ["Ga", 0.6667, 0.3333, 0.4584], ["Ga", 0.8333, 0.6667, 0.4584], ["Ga", 0.8333, 0.1667, 0.4584], ["N", 0.1667, 0.6667, 0.4456], ["N", 0.3333, 1.0, 0.4456], ["N", 0.1667, 0.1667, 0.4456], ["N", 0.3333, 0.5, 0.4456], ["N", 0.5, 0.8333, 0.4456], ["N", 0.5, 0.3333, 0.4456], ["N", 0.6667, 0.6667, 0.4456], ["N", 0.8333, 1.0, 0.4456], ["N", 0.6667, 0.1667, 0.4456], ["N", 0.8333, 0.5, 0.4456], ["N", 0.0, 0.8333, 0.4456], ["N", 1.0, 0.3333, 0.4456], ["Ga", 0.1667, 0.6667, 0.4063], ["Ga", 0.3333, 1.0, 0.4063], ["Ga", 0.1667, 0.1667, 0.4063], ["Ga", 0.3333, 0.5, 0.4063], ["Ga", 0.5, 0.8333, 0.4063], ["Ga", 0.5, 0.3333, 0.4063], ["Ga", 0.6667, 0.6667, 0.4063], ["Ga", 0.8333, 1.0, 0.4063], ["Ga", 0.6667, 0.1667, 0.4063], ["Ga", 0.8333, 0.5, 0.4063], ["Ga", 0.0, 0.8333, 0.4063], ["Ga", 1.0, 0.3333, 0.4063], ["N", 0.0, 0.5, 0.3935], ["N", 0.1667, 0.8333, 0.3935], ["N", 0.0, 0.0, 0.3935], ["N", 0.1667, 0.3333, 0.3935], ["N", 0.3333, 0.6667, 0.3935], ["N", 0.3333, 0.1667, 0.3935], ["N", 0.5, 0.5, 0.3935], ["N", 0.6667, 0.8333, 0.3935], ["N", 0.5, 0.0, 0.3935], ["N", 0.6667, 0.3333, 0.3935], ["N", 0.8333, 0.6667, 0.3935], ["N", 0.8333, 0.1667, 0.3935], ["Ga", 0.0, 0.5, 0.3542], ["Ga", 0.1667, 0.8333, 0.3542], ["Ga", 0.0, 0.0, 0.3542], ["Ga", 0.1667, 0.3333, 0.3542], ["Ga", 0.3333, 0.6667, 0.3542], ["Ga", 0.3333, 0.1667, 0.3542], ["Ga", 0.5, 0.5, 0.3542], ["Ga", 0.6667, 0.8333, 0.3542], ["Ga", 0.5, 0.0, 0.3542], ["Ga", 0.6667, 0.3333, 0.3542], ["Ga", 0.8333, 0.6667, 0.3542], ["Ga", 0.8333, 0.1667, 0.3542], ["N", 0.1667, 0.6667, 0.3414], ["N", 0.3333, 1.0, 0.3414], ["N", 0.1667, 0.1667, 0.3414], ["N", 0.3333, 0.5, 0.3414], ["N", 0.5, 0.8333, 0.3414], ["N", 0.5, 0.3333, 0.3414], ["N", 0.6667, 0.6667, 0.3414], ["N", 0.8333, 1.0, 0.3414], ["N", 0.6667, 0.1667, 0.3414], ["N", 0.8333, 0.5, 0.3414], ["N", 0.0, 0.8333, 0.3414], ["N", 1.0, 0.3333, 0.3414], ["H", 0.3333, 1.0, 0.321], ["H", 0.1667, 0.1667, 0.321], ["H", 0.3333, 0.5, 0.321], ["H", 0.5, 0.8333, 0.321], ["H", 0.6667, 0.6667, 0.321], ["H", 0.6667, 0.1667, 0.321], ["H", 0.8333, 0.5, 0.321], ["H", 0.0, 0.8333, 0.321], ["H", 1.0, 0.3333, 0.321], ["Ga", 0.0066, 0.5006, 0.0028], ["Ga", 0.1767, 0.8384, 0.9998], ["Ga", 0.0066, 0.0059, 0.9999], ["Ga", 0.1783, 0.3339, 0.0005], ["Ga", 0.3295, 0.6602, 0.9989], ["Ga", 0.3506, 0.1736, 0.9977], ["Ga", 0.5078, 0.5108, 0.0014], ["Ga", 0.6763, 0.8386, 0.0003], ["Ga", 0.5007, 0.0009, 0.0047], ["Ga", 0.6708, 0.3423, 0.9994], ["Ga", 0.8397, 0.6721, 0.0003], ["Ga", 0.8427, 0.1749, 0.9998], ["N", 0.1685, 0.6694, 0.014], ["N", 0.3385, 0.0059, 0.0136], ["N", 0.1805, 0.1699, 0.0121], ["N", 0.3349, 0.5012, 0.0139], ["N", 0.5002, 0.8311, 0.0108], ["N", 0.5051, 0.3419, 0.0134], ["N", 0.6752, 0.674, 0.0138], ["N", 0.8417, 0.0098, 0.0136], ["N", 0.6697, 0.1707, 0.0116], ["N", 0.8409, 0.5031, 0.0126], ["N", 0.0099, 0.8402, 0.0122], ["N", 0.0135, 0.3376, 0.0135], ["Ga", 0.1672, 0.6675, 0.0525], ["Ga", 0.3325, 0.0011, 0.0526], ["Ga", 0.1691, 0.1672, 0.0516], ["Ga", 0.3329, 0.4997, 0.0524], ["Ga", 0.4997, 0.8313, 0.0519], ["Ga", 0.4996, 0.3339, 0.052], ["Ga", 0.6677, 0.6673, 0.0524], ["Ga", 0.8351, 0.0016, 0.0522], ["Ga", 0.6682, 0.1685, 0.0521], ["Ga", 0.834, 0.5007, 0.0521], ["Ga", 0.0017, 0.8346, 0.0516], ["Ga", 0.0024, 0.3337, 0.0526], ["N", 0.0, 0.5, 0.0649], ["N", 0.1667, 0.8333, 0.0649], ["N", 0.0, 0.0, 0.0649], ["N", 0.1667, 0.3333, 0.0649], ["N", 0.3333, 0.6667, 0.0649], ["N", 0.3333, 0.1667, 0.0649], ["N", 0.5, 0.5, 0.0649], ["N", 0.6667, 0.8333, 0.0649], ["N", 0.5, 0.0, 0.0649], ["N", 0.6667, 0.3333, 0.0649], ["N", 0.8333, 0.6667, 0.0649], ["N", 0.8333, 0.1667, 0.0649], ["Ga", 0.0, 0.5, 0.1041], ["Ga", 0.1667, 0.8333, 0.1041], ["Ga", 0.0, 0.0, 0.1041], ["Ga", 0.1667, 0.3333, 0.1041], ["Ga", 0.3333, 0.6667, 0.1041], ["Ga", 0.3333, 0.1667, 0.1041], ["Ga", 0.5, 0.5, 0.1041], ["Ga", 0.6667, 0.8333, 0.1041], ["Ga", 0.5, 0.0, 0.1041], ["Ga", 0.6667, 0.3333, 0.1041], ["Ga", 0.8333, 0.6667, 0.1041], ["Ga", 0.8333, 0.1667, 0.1041], ["N", 0.1667, 0.6667, 0.117], ["N", 0.3333, 1.0, 0.117], ["N", 0.1667, 0.1667, 0.117], ["N", 0.3333, 0.5, 0.117], ["N", 0.5, 0.8333, 0.117], ["N", 0.5, 0.3333, 0.117], ["N", 0.6667, 0.6667, 0.117], ["N", 0.8333, 1.0, 0.117], ["N", 0.6667, 0.1667, 0.117], ["N", 0.8333, 0.5, 0.117], ["N", 0.0, 0.8333, 0.117], ["N", 1.0, 0.3333, 0.117], ["Ga", 0.1667, 0.6667, 0.1562], ["Ga", 0.3333, 1.0, 0.1562], ["Ga", 0.1667, 0.1667, 0.1562], ["Ga", 0.3333, 0.5, 0.1562], ["Ga", 0.5, 0.8333, 0.1562], ["Ga", 0.5, 0.3333, 0.1562], ["Ga", 0.6667, 0.6667, 0.1562], ["Ga", 0.8333, 1.0, 0.1562], ["Ga", 0.6667, 0.1667, 0.1562], ["Ga", 0.8333, 0.5, 0.1562], ["Ga", 0.0, 0.8333, 0.1562], ["Ga", 1.0, 0.3333, 0.1562], ["N", 0.0, 0.5, 0.169], ["N", 0.1667, 0.8333, 0.169], ["N", 0.0, 0.0, 0.169], ["N", 0.1667, 0.3333, 0.169], ["N", 0.3333, 0.6667, 0.169], ["N", 0.3333, 0.1667, 0.169], ["N", 0.5, 0.5, 0.169], ["N", 0.6667, 0.8333, 0.169], ["N", 0.5, 0.0, 0.169], ["N", 0.6667, 0.3333, 0.169], ["N", 0.8333, 0.6667, 0.169], ["N", 0.8333, 0.1667, 0.169], ["Ga", 0.0, 0.5, 0.2083], ["Ga", 0.1667, 0.8333, 0.2083], ["Ga", 0.0, 0.0, 0.2083], ["Ga", 0.1667, 0.3333, 0.2083], ["Ga", 0.3333, 0.6667, 0.2083], ["Ga", 0.3333, 0.1667, 0.2083], ["Ga", 0.5, 0.5, 0.2083], ["Ga", 0.6667, 0.8333, 0.2083], ["Ga", 0.5, 0.0, 0.2083], ["Ga", 0.6667, 0.3333, 0.2083], ["Ga", 0.8333, 0.6667, 0.2083], ["Ga", 0.8333, 0.1667, 0.2083], ["N", 0.1667, 0.6667, 0.2211], ["N", 0.3333, 1.0, 0.2211], ["N", 0.1667, 0.1667, 0.2211], ["N", 0.3333, 0.5, 0.2211], ["N", 0.5, 0.8333, 0.2211], ["N", 0.5, 0.3333, 0.2211], ["N", 0.6667, 0.6667, 0.2211], ["N", 0.8333, 1.0, 0.2211], ["N", 0.6667, 0.1667, 0.2211], ["N", 0.8333, 0.5, 0.2211], ["N", 0.0, 0.8333, 0.2211], ["N", 1.0, 0.3333, 0.2211], ["H", 0.3333, 1.0, 0.2416], ["H", 0.1667, 0.1667, 0.2416], ["H", 0.3333, 0.5, 0.2416], ["H", 0.5, 0.8333, 0.2416], ["H", 0.6667, 0.6667, 0.2416], ["H", 0.6667, 0.1667, 0.2416], ["H", 0.8333, 0.5, 0.2416], ["H", 0.0, 0.8333, 0.2416], ["H", 1.0, 0.3333, 0.2416], ["O", 0.9735, 0.1188, 0.8416], ["O", 0.9438, 0.3638, 0.6863], ["O", 0.0107, 0.8225, 0.9248], ["O", 0.0796, 0.4136, 0.8329], ["O", 0.294, 0.8253, 0.6371], ["Ge", 0.9285, 0.9481, 0.8522], ["O", 0.7252, 0.4575, 0.8244], ["O", 0.6036, 0.1717, 0.7411], ["O", 0.392, 0.0334, 0.7899], ["Si", 0.4598, 0.1579, 0.7269], ["O", 0.8688, 0.6774, 0.7898], ["O", 0.2443, 0.7108, 0.9183], ["O", 0.5485, 0.052, 0.6559], ["Si", 0.8139, 0.5151, 0.796], ["O", 0.2977, 0.7286, 0.6848], ["O", 0.0429, 0.7893, 0.6494], ["Ge", 0.6461, 0.8621, 0.8785], ["O", 0.8423, 0.7025, 0.965], ["O", 0.905, 0.196, 0.7924], ["O", 0.5244, 0.329, 0.7321], ["O", 0.7347, 0.897, 0.9665], ["O", 0.3516, 0.5441, 0.9161], ["O", 0.249, 0.8441, 0.9659], ["Ge", 0.3797, 0.4641, 0.9435], ["O", 0.4631, 0.7594, 0.883], ["Si", 0.7261, 0.3668, 0.8491], ["O", 0.2446, 0.2534, 0.6391], ["Ge", 0.1528, 0.8444, 0.8499], ["O", 0.4869, 0.5733, 0.9683], ["O", 0.4735, 0.2416, 0.6471], ["O", 0.5317, 0.8891, 0.7242], ["O", 0.9914, 0.2123, 0.6492], ["O", 0.1172, 0.676, 0.838], ["Si", 0.9545, 0.8331, 0.7767], ["O", 0.8834, 0.36, 0.9136], ["O", 0.9447, 0.4932, 0.8017], ["O", 0.7088, 0.3471, 0.5964], ["O", 0.1154, 0.7993, 0.5984], ["O", 0.6636, 0.3958, 0.9654], ["Si", 0.0878, 0.9475, 0.9037], ["O", 0.4688, 0.0286, 0.5989], ["O", 0.6702, 0.0323, 0.8736], ["O", 0.2219, 0.3143, 0.9585], ["O", 0.5844, 0.2205, 0.8565], ["O", 0.03, 0.0507, 0.9647], ["Si", 0.4199, 0.9582, 0.8148], ["O", 0.2796, 0.6218, 0.5983], ["Ge", 0.9501, 0.2439, 0.8258], ["Si", 0.9785, 0.3479, 0.6556], ["Ge", 0.7395, 0.9429, 0.6155], ["O", 0.8955, 0.9278, 0.7912], ["O", 0.9328, 0.8272, 0.7443], ["Ge", 0.0867, 0.197, 0.6229], ["O", 0.745, 0.8209, 0.5938], ["O", 0.4336, 0.1165, 0.6956], ["Si", 0.844, 0.8883, 0.7292], ["O", 0.9824, 0.9738, 0.8851], ["Si", 0.5775, 0.8323, 0.7503], ["O", 0.4878, 0.8068, 0.9362], ["Si", 0.3867, 0.7047, 0.9126], ["Si", 0.0924, 0.5508, 0.817], ["Si", 0.7562, 0.8323, 0.6707], ["Ge", 0.4669, 0.942, 0.628], ["Si", 0.8299, 0.4142, 0.6925], ["O", 0.4407, 0.7019, 0.7639], ["O", 0.8547, 0.8984, 0.6973], ["Ge", 0.4625, 0.7733, 0.6971], ["O", 0.8033, 0.2587, 0.8417], ["Si", 0.7702, 0.41, 0.9084], ["O", 0.7087, 0.0791, 0.9305], ["Si", 0.1943, 0.6984, 0.9498], ["Si", 0.8884, 0.6591, 0.6541], ["Si", 0.3398, 0.1899, 0.6276], ["Si", 0.6464, 0.1167, 0.8507], ["Si", 0.6729, 0.3437, 0.7433], ["O", 0.8488, 0.3373, 0.6383], ["O", 0.0227, 0.6196, 0.9518], ["O", 0.122, 0.9081, 0.7809], ["O", 0.6836, 0.7822, 0.7392], ["O", 0.9955, 0.4884, 0.5982], ["O", 0.7221, 0.8513, 0.9082], ["O", 0.1741, 0.0957, 0.9203], ["O", 0.6795, 0.3025, 0.6806], ["O", 0.0184, 0.8718, 0.8365], ["O", 0.8112, 0.5603, 0.9203], ["O", 0.5574, 0.8546, 0.6217], ["Ge", 0.8713, 0.2294, 0.9348], ["O", 0.1313, 0.3474, 0.6], ["O", 0.3246, 0.9552, 0.8397], ["O", 0.8413, 0.5684, 0.6264], ["O", 0.4181, 0.1733, 0.9632], ["O", 0.6584, 0.9526, 0.7732], ["O", 0.241, 0.5987, 0.9659], ["O", 0.6183, 0.286, 0.9187], ["O", 0.882, 0.2769, 0.9682], ["O", 0.7731, 0.7029, 0.6607], ["O", 0.81, 0.4262, 0.7245], ["O", 0.5824, 0.0351, 0.8236], ["Si", 0.1712, 0.8573, 0.6281], ["O", 0.8891, 0.5653, 0.6788], ["Si", 0.9187, 0.6773, 0.9407], ["O", 0.267, 0.8012, 0.7617], ["Si", 0.8386, 0.4313, 0.6151], ["O", 0.8098, 0.9477, 0.6472], ["O", 0.7871, 0.4493, 0.876], ["O", 0.4609, 0.3793, 0.9301], ["O", 0.307, 0.6175, 0.7049], ["O", 0.2402, 0.0239, 0.6299], ["Si", 0.5339, 0.1779, 0.6692], ["Ge", 0.8409, 0.0362, 0.7755], ["Ge", 0.6692, 0.9077, 0.9367], ["O", 0.7161, 0.4131, 0.7727], ["O", 0.3907, 0.8056, 0.8072], ["O", 0.199, 0.5755, 0.7925], ["O", 0.7938, 0.1058, 0.6001], ["O", 0.7428, 0.8428, 0.8522], ["O", 0.3151, 0.0497, 0.7419], ["O", 0.0209, 0.0542, 0.6019], ["Si", 0.1437, 0.4982, 0.6111], ["O", 0.5935, 0.7747, 0.6782], ["O", 0.1189, 0.4839, 0.6429], ["Si", 0.5355, 0.3027, 0.9451], ["O", 0.0081, 0.2021, 0.925], ["Si", 0.2712, 0.9484, 0.7675], ["Si", 0.3231, 0.7177, 0.78], ["Si", 0.1087, 0.1611, 0.9417], ["O", 0.8954, 0.0445, 0.7421], ["O", 0.3744, 0.2417, 0.597], ["O", 0.1714, 0.896, 0.8835]]}, "structure_after_r2scan": {"lattice_angstrom": [[9.567, 5.524, 0.0], [-9.567, 5.524, 0.0], [0.0, 0.0, 49.878]], "sites_fractional": [["Ga", 0.9979, 0.4996, 0.5594], ["Ga", 0.1627, 0.8319, 0.5639], ["Ga", 0.995, 0.0032, 0.5655], ["Ga", 0.1627, 0.3313, 0.561], ["Ga", 0.3293, 0.6615, 0.5627], ["Ga", 0.3348, 0.1668, 0.5625], ["Ga", 0.4984, 0.4952, 0.5658], ["Ga", 0.6709, 0.8274, 0.561], ["Ga", 0.4947, 0.9982, 0.5634], ["Ga", 0.6639, 0.3294, 0.5612], ["Ga", 0.8299, 0.6702, 0.5583], ["Ga", 0.8214, 0.1544, 0.5639], ["N", 0.1648, 0.6674, 0.5494], ["N", 0.3272, 0.9961, 0.5499], ["N", 0.1648, 0.1656, 0.5505], ["N", 0.3297, 0.4964, 0.5498], ["N", 0.4994, 0.8298, 0.5517], ["N", 0.5006, 0.3314, 0.5492], ["N", 0.6614, 0.6597, 0.5479], ["N", 0.834, 0.0002, 0.5486], ["N", 0.6619, 0.1609, 0.5494], ["N", 0.8327, 0.503, 0.5494], ["N", 0.9981, 0.838, 0.5509], ["N", 0.9913, 0.3268, 0.5503], ["Ga", 0.1674, 0.6679, 0.5104], ["Ga", 0.3328, 0.9999, 0.5109], ["Ga", 0.1664, 0.166, 0.511], ["Ga", 0.3338, 0.4996, 0.5107], ["Ga", 0.5, 0.8333, 0.5113], ["Ga", 0.4999, 0.3338, 0.5106], ["Ga", 0.6646, 0.6652, 0.5095], ["Ga", 0.8346, 0.0009, 0.5104], ["Ga", 0.6661, 0.1652, 0.5106], ["Ga", 0.8327, 0.4999, 0.5097], ["Ga", 0.0011, 0.8359, 0.5108], ["Ga", 0.9983, 0.331, 0.5106], ["N", 0.0, 0.5, 0.4976], ["N", 0.1667, 0.8333, 0.4976], ["N", 0.0, 0.0, 0.4976], ["N", 0.1667, 0.3333, 0.4976], ["N", 0.3333, 0.6667, 0.4976], ["N", 0.3333, 0.1667, 0.4976], ["N", 0.5, 0.5, 0.4976], ["N", 0.6667, 0.8333, 0.4976], ["N", 0.5, 0.0, 0.4976], ["N", 0.6667, 0.3333, 0.4976], ["N", 0.8333, 0.6667, 0.4976], ["N", 0.8333, 0.1667, 0.4976], ["Ga", 0.0, 0.5, 0.4584], ["Ga", 0.1667, 0.8333, 0.4584], ["Ga", 0.0, 0.0, 0.4584], ["Ga", 0.1667, 0.3333, 0.4584], ["Ga", 0.3333, 0.6667, 0.4584], ["Ga", 0.3333, 0.1667, 0.4584], ["Ga", 0.5, 0.5, 0.4584], ["Ga", 0.6667, 0.8333, 0.4584], ["Ga", 0.5, 0.0, 0.4584], ["Ga", 0.6667, 0.3333, 0.4584], ["Ga", 0.8333, 0.6667, 0.4584], ["Ga", 0.8333, 0.1667, 0.4584], ["N", 0.1667, 0.6667, 0.4456], ["N", 0.3333, 1.0, 0.4456], ["N", 0.1667, 0.1667, 0.4456], ["N", 0.3333, 0.5, 0.4456], ["N", 0.5, 0.8333, 0.4456], ["N", 0.5, 0.3333, 0.4456], ["N", 0.6667, 0.6667, 0.4456], ["N", 0.8333, 1.0, 0.4456], ["N", 0.6667, 0.1667, 0.4456], ["N", 0.8333, 0.5, 0.4456], ["N", 0.0, 0.8333, 0.4456], ["N", 1.0, 0.3333, 0.4456], ["Ga", 0.1667, 0.6667, 0.4063], ["Ga", 0.3333, 1.0, 0.4063], ["Ga", 0.1667, 0.1667, 0.4063], ["Ga", 0.3333, 0.5, 0.4063], ["Ga", 0.5, 0.8333, 0.4063], ["Ga", 0.5, 0.3333, 0.4063], ["Ga", 0.6667, 0.6667, 0.4063], ["Ga", 0.8333, 1.0, 0.4063], ["Ga", 0.6667, 0.1667, 0.4063], ["Ga", 0.8333, 0.5, 0.4063], ["Ga", 0.0, 0.8333, 0.4063], ["Ga", 1.0, 0.3333, 0.4063], ["N", 0.0, 0.5, 0.3935], ["N", 0.1667, 0.8333, 0.3935], ["N", 0.0, 0.0, 0.3935], ["N", 0.1667, 0.3333, 0.3935], ["N", 0.3333, 0.6667, 0.3935], ["N", 0.3333, 0.1667, 0.3935], ["N", 0.5, 0.5, 0.3935], ["N", 0.6667, 0.8333, 0.3935], ["N", 0.5, 0.0, 0.3935], ["N", 0.6667, 0.3333, 0.3935], ["N", 0.8333, 0.6667, 0.3935], ["N", 0.8333, 0.1667, 0.3935], ["Ga", 0.0, 0.5, 0.3542], ["Ga", 0.1667, 0.8333, 0.3542], ["Ga", 0.0, 0.0, 0.3542], ["Ga", 0.1667, 0.3333, 0.3542], ["Ga", 0.3333, 0.6667, 0.3542], ["Ga", 0.3333, 0.1667, 0.3542], ["Ga", 0.5, 0.5, 0.3542], ["Ga", 0.6667, 0.8333, 0.3542], ["Ga", 0.5, 0.0, 0.3542], ["Ga", 0.6667, 0.3333, 0.3542], ["Ga", 0.8333, 0.6667, 0.3542], ["Ga", 0.8333, 0.1667, 0.3542], ["N", 0.1667, 0.6667, 0.3414], ["N", 0.3333, 1.0, 0.3414], ["N", 0.1667, 0.1667, 0.3414], ["N", 0.3333, 0.5, 0.3414], ["N", 0.5, 0.8333, 0.3414], ["N", 0.5, 0.3333, 0.3414], ["N", 0.6667, 0.6667, 0.3414], ["N", 0.8333, 1.0, 0.3414], ["N", 0.6667, 0.1667, 0.3414], ["N", 0.8333, 0.5, 0.3414], ["N", 0.0, 0.8333, 0.3414], ["N", 1.0, 0.3333, 0.3414], ["H", 0.3333, 1.0, 0.321], ["H", 0.1667, 0.1667, 0.321], ["H", 0.3333, 0.5, 0.321], ["H", 0.5, 0.8333, 0.321], ["H", 0.6667, 0.6667, 0.321], ["H", 0.6667, 0.1667, 0.321], ["H", 0.8333, 0.5, 0.321], ["H", 0.0, 0.8333, 0.321], ["H", 1.0, 0.3333, 0.321], ["Ga", 0.0042, 0.5049, 0.0008], ["Ga", 0.1735, 0.8346, 0.9994], ["Ga", 0.0045, 0.0017, 0.9991], ["Ga", 0.1712, 0.3349, 0.0032], ["Ga", 0.3258, 0.6576, 0.0004], ["Ga", 0.3464, 0.1696, 0.9972], ["Ga", 0.5022, 0.5041, 0.0008], ["Ga", 0.6726, 0.835, 0.0005], ["Ga", 0.4989, 0.0001, 0.0032], ["Ga", 0.6688, 0.3381, 0.9997], ["Ga", 0.8338, 0.6682, 0.0004], ["Ga", 0.8403, 0.1717, 0.9998], ["N", 0.1661, 0.6683, 0.0145], ["N", 0.3348, 0.0024, 0.0131], ["N", 0.1762, 0.1691, 0.0115], ["N", 0.3342, 0.4996, 0.0145], ["N", 0.4982, 0.8299, 0.0109], ["N", 0.5023, 0.3369, 0.0129], ["N", 0.6688, 0.6687, 0.0137], ["N", 0.8397, 0.0056, 0.0128], ["N", 0.6689, 0.1676, 0.0117], ["N", 0.837, 0.5008, 0.0128], ["N", 0.0054, 0.8354, 0.0119], ["N", 0.0064, 0.3395, 0.0134], ["Ga", 0.1661, 0.667, 0.0527], ["Ga", 0.3321, 0.0004, 0.0523], ["Ga", 0.1684, 0.1662, 0.0516], ["Ga", 0.3337, 0.5001, 0.053], ["Ga", 0.4996, 0.8319, 0.0519], ["Ga", 0.4995, 0.3335, 0.0518], ["Ga", 0.6669, 0.6665, 0.0523], ["Ga", 0.8349, 0.0011, 0.0519], ["Ga", 0.6678, 0.1678, 0.052], ["Ga", 0.8339, 0.5003, 0.052], ["Ga", 0.001, 0.8336, 0.0514], ["Ga", 0.0009, 0.3347, 0.0526], ["N", 0.0, 0.5, 0.0649], ["N", 0.1667, 0.8333, 0.0649], ["N", 0.0, 0.0, 0.0649], ["N", 0.1667, 0.3333, 0.0649], ["N", 0.3333, 0.6667, 0.0649], ["N", 0.3333, 0.1667, 0.0649], ["N", 0.5, 0.5, 0.0649], ["N", 0.6667, 0.8333, 0.0649], ["N", 0.5, 0.0, 0.0649], ["N", 0.6667, 0.3333, 0.0649], ["N", 0.8333, 0.6667, 0.0649], ["N", 0.8333, 0.1667, 0.0649], ["Ga", 0.0, 0.5, 0.1041], ["Ga", 0.1667, 0.8333, 0.1041], ["Ga", 0.0, 0.0, 0.1041], ["Ga", 0.1667, 0.3333, 0.1041], ["Ga", 0.3333, 0.6667, 0.1041], ["Ga", 0.3333, 0.1667, 0.1041], ["Ga", 0.5, 0.5, 0.1041], ["Ga", 0.6667, 0.8333, 0.1041], ["Ga", 0.5, 0.0, 0.1041], ["Ga", 0.6667, 0.3333, 0.1041], ["Ga", 0.8333, 0.6667, 0.1041], ["Ga", 0.8333, 0.1667, 0.1041], ["N", 0.1667, 0.6667, 0.117], ["N", 0.3333, 1.0, 0.117], ["N", 0.1667, 0.1667, 0.117], ["N", 0.3333, 0.5, 0.117], ["N", 0.5, 0.8333, 0.117], ["N", 0.5, 0.3333, 0.117], ["N", 0.6667, 0.6667, 0.117], ["N", 0.8333, 1.0, 0.117], ["N", 0.6667, 0.1667, 0.117], ["N", 0.8333, 0.5, 0.117], ["N", 0.0, 0.8333, 0.117], ["N", 1.0, 0.3333, 0.117], ["Ga", 0.1667, 0.6667, 0.1562], ["Ga", 0.3333, 1.0, 0.1562], ["Ga", 0.1667, 0.1667, 0.1562], ["Ga", 0.3333, 0.5, 0.1562], ["Ga", 0.5, 0.8333, 0.1562], ["Ga", 0.5, 0.3333, 0.1562], ["Ga", 0.6667, 0.6667, 0.1562], ["Ga", 0.8333, 1.0, 0.1562], ["Ga", 0.6667, 0.1667, 0.1562], ["Ga", 0.8333, 0.5, 0.1562], ["Ga", 0.0, 0.8333, 0.1562], ["Ga", 1.0, 0.3333, 0.1562], ["N", 0.0, 0.5, 0.169], ["N", 0.1667, 0.8333, 0.169], ["N", 0.0, 0.0, 0.169], ["N", 0.1667, 0.3333, 0.169], ["N", 0.3333, 0.6667, 0.169], ["N", 0.3333, 0.1667, 0.169], ["N", 0.5, 0.5, 0.169], ["N", 0.6667, 0.8333, 0.169], ["N", 0.5, 0.0, 0.169], ["N", 0.6667, 0.3333, 0.169], ["N", 0.8333, 0.6667, 0.169], ["N", 0.8333, 0.1667, 0.169], ["Ga", 0.0, 0.5, 0.2083], ["Ga", 0.1667, 0.8333, 0.2083], ["Ga", 0.0, 0.0, 0.2083], ["Ga", 0.1667, 0.3333, 0.2083], ["Ga", 0.3333, 0.6667, 0.2083], ["Ga", 0.3333, 0.1667, 0.2083], ["Ga", 0.5, 0.5, 0.2083], ["Ga", 0.6667, 0.8333, 0.2083], ["Ga", 0.5, 0.0, 0.2083], ["Ga", 0.6667, 0.3333, 0.2083], ["Ga", 0.8333, 0.6667, 0.2083], ["Ga", 0.8333, 0.1667, 0.2083], ["N", 0.1667, 0.6667, 0.2211], ["N", 0.3333, 1.0, 0.2211], ["N", 0.1667, 0.1667, 0.2211], ["N", 0.3333, 0.5, 0.2211], ["N", 0.5, 0.8333, 0.2211], ["N", 0.5, 0.3333, 0.2211], ["N", 0.6667, 0.6667, 0.2211], ["N", 0.8333, 1.0, 0.2211], ["N", 0.6667, 0.1667, 0.2211], ["N", 0.8333, 0.5, 0.2211], ["N", 0.0, 0.8333, 0.2211], ["N", 1.0, 0.3333, 0.2211], ["H", 0.3333, 1.0, 0.2416], ["H", 0.1667, 0.1667, 0.2416], ["H", 0.3333, 0.5, 0.2416], ["H", 0.5, 0.8333, 0.2416], ["H", 0.6667, 0.6667, 0.2416], ["H", 0.6667, 0.1667, 0.2416], ["H", 0.8333, 0.5, 0.2416], ["H", 0.0, 0.8333, 0.2416], ["H", 1.0, 0.3333, 0.2416], ["O", 0.9434, 0.0775, 0.8447], ["O", 0.942, 0.3586, 0.6871], ["O", 0.0019, 0.7753, 0.926], ["O", 0.0482, 0.3711, 0.831], ["O", 0.2935, 0.8091, 0.6378], ["Ge", 0.8924, 0.9002, 0.853], ["O", 0.7067, 0.4262, 0.8245], ["O", 0.5795, 0.14, 0.7403], ["O", 0.3656, 0.9953, 0.7876], ["Si", 0.4369, 0.1247, 0.7252], ["O", 0.8459, 0.6385, 0.7885], ["O", 0.215, 0.6656, 0.9199], ["O", 0.5463, 0.0313, 0.6552], ["Si", 0.7853, 0.4756, 0.795], ["O", 0.2785, 0.6732, 0.6835], ["O", 0.0409, 0.7611, 0.6506], ["Ge", 0.6094, 0.8241, 0.878], ["O", 0.8175, 0.661, 0.9646], ["O", 0.8701, 0.1473, 0.7937], ["O", 0.4987, 0.2951, 0.7304], ["O", 0.7173, 0.855, 0.9653], ["O", 0.3386, 0.511, 0.9155], ["O", 0.234, 0.8221, 0.9652], ["Ge", 0.3731, 0.4231, 0.9405], ["O", 0.4271, 0.7216, 0.8827], ["Si", 0.7031, 0.3311, 0.8489], ["O", 0.25, 0.2467, 0.6395], ["Ge", 0.1134, 0.7951, 0.8473], ["O", 0.4698, 0.5314, 0.9663], ["O", 0.4752, 0.2265, 0.6471], ["O", 0.5024, 0.8505, 0.7226], ["O", 0.9986, 0.2104, 0.6501], ["O", 0.08, 0.63, 0.8345], ["Si", 0.9272, 0.7947, 0.7758], ["O", 0.8761, 0.3149, 0.9117], ["O", 0.9114, 0.4441, 0.7984], ["O", 0.7109, 0.33, 0.596], ["O", 0.119, 0.8022, 0.5994], ["O", 0.6665, 0.3601, 0.964], ["Si", 0.0617, 0.8912, 0.9027], ["O", 0.4598, 0.0092, 0.5988], ["O", 0.6305, 0.9939, 0.8737], ["O", 0.2151, 0.2731, 0.9512], ["O", 0.5557, 0.1896, 0.8559], ["O", 0.034, 0.0142, 0.9634], ["Si", 0.3851, 0.9177, 0.8131], ["O", 0.2762, 0.6203, 0.5983], ["Ge", 0.919, 0.1979, 0.8269], ["Si", 0.9802, 0.3428, 0.6564], ["Ge", 0.7459, 0.9412, 0.6148], ["O", 0.8633, 0.8835, 0.7907], ["O", 0.9037, 0.7903, 0.7434], ["Ge", 0.0935, 0.1969, 0.6233], ["O", 0.7596, 0.8259, 0.5927], ["O", 0.4191, 0.086, 0.694], ["Si", 0.819, 0.8562, 0.7286], ["O", 0.9422, 0.9034, 0.8859], ["Si", 0.5476, 0.7932, 0.7487], ["O", 0.4628, 0.7754, 0.9358], ["Si", 0.3604, 0.6667, 0.913], ["Si", 0.0583, 0.5041, 0.8142], ["Si", 0.7506, 0.821, 0.6691], ["Ge", 0.465, 0.9229, 0.627], ["Si", 0.8175, 0.3946, 0.6932], ["O", 0.4101, 0.6623, 0.762], ["O", 0.8392, 0.8767, 0.697], ["Ge", 0.4487, 0.7371, 0.6949], ["O", 0.7703, 0.2164, 0.8411], ["Si", 0.7647, 0.368, 0.9078], ["O", 0.6906, 0.0447, 0.9317], ["Si", 0.1806, 0.6707, 0.9517], ["Si", 0.8806, 0.6412, 0.6541], ["Si", 0.3357, 0.1711, 0.6288], ["Si", 0.6099, 0.0788, 0.8505], ["Si", 0.6463, 0.3117, 0.7425], ["O", 0.8485, 0.3278, 0.6392], ["O", 0.0074, 0.5833, 0.9575], ["O", 0.0957, 0.8732, 0.779], ["O", 0.6562, 0.7472, 0.7373], ["O", 0.9943, 0.4816, 0.5988], ["O", 0.6891, 0.8133, 0.9072], ["O", 0.1559, 0.0447, 0.9167], ["O", 0.6716, 0.2721, 0.6817], ["O", 0.9793, 0.8256, 0.8353], ["O", 0.811, 0.5176, 0.9206], ["O", 0.5614, 0.8426, 0.6198], ["Ge", 0.8622, 0.1848, 0.9336], ["O", 0.1359, 0.3459, 0.6006], ["O", 0.2819, 0.9123, 0.8364], ["O", 0.8325, 0.5511, 0.6266], ["O", 0.4107, 0.1574, 0.9629], ["O", 0.626, 0.9101, 0.7723], ["O", 0.2329, 0.5787, 0.9684], ["O", 0.6124, 0.246, 0.918], ["O", 0.8957, 0.2438, 0.9662], ["O", 0.773, 0.6971, 0.6584], ["O", 0.7885, 0.4, 0.7252], ["O", 0.5443, 0.9953, 0.8237], ["Si", 0.1706, 0.844, 0.6298], ["O", 0.8629, 0.544, 0.6799], ["Si", 0.9025, 0.6339, 0.9424], ["O", 0.2375, 0.7633, 0.7596], ["Si", 0.8365, 0.4175, 0.6152], ["O", 0.8082, 0.9445, 0.6474], ["O", 0.7738, 0.4097, 0.8757], ["O", 0.4739, 0.3591, 0.927], ["O", 0.3074, 0.568, 0.7011], ["O", 0.2348, 0.008, 0.6358], ["Si", 0.5277, 0.1541, 0.6687], ["Ge", 0.8081, 0.9925, 0.7756], ["Ge", 0.645, 0.8706, 0.9367], ["O", 0.678, 0.3759, 0.7726], ["O", 0.3584, 0.7662, 0.8052], ["O", 0.1677, 0.5343, 0.79], ["O", 0.7942, 0.1035, 0.6002], ["O", 0.7058, 0.8059, 0.8516], ["O", 0.2903, 0.0143, 0.7397], ["O", 0.0218, 0.0536, 0.6025], ["Si", 0.1443, 0.4947, 0.6115], ["O", 0.5858, 0.7587, 0.6755], ["O", 0.1175, 0.4795, 0.6433], ["Si", 0.5355, 0.275, 0.944], ["O", 0.9839, 0.1401, 0.9223], ["Si", 0.2441, 0.912, 0.7652], ["Si", 0.2917, 0.6778, 0.778], ["Si", 0.0993, 0.1173, 0.9386], ["O", 0.8671, 0.009, 0.7425], ["O", 0.3615, 0.2061, 0.5977], ["O", 0.1369, 0.8359, 0.8814]]}, "definitions": "The barrier for holes is the channel's valence edge less the insulator's, and that for electrons is the insulator's conduction edge less the channel's. By our own rule, the glass's valence edge passes over one filled level for every 20 anions, which in oxides usually puts it 0.2 to 0.7 eV under the highest, and with nitrogen can put it further. Its conduction edge passes over up to as many empty levels that are spread over fewer than ten atoms.", "run_times": ["r²SCAN and HSE06 on the channel's crystal (4 atoms): 11 s on 16 vCPUs (Intel Xeon).", "melt, quench and vibrations of the glass with PET-MAD, 6 runs (120 atoms): 1,180 to 2,224 s each on 4 vCPUs (AMD EPYC, Intel Xeon).", "r²SCAN relaxation of the glass in the DFT code, 6 runs (120 atoms): 95 to 246 s each on 16 vCPUs (AMD EPYC, Intel Xeon).", "levels of the glass in the DFT code, once with HSE06 and twice with dielectric-dependent PBE0, 6 runs (120 atoms): 286 to 622 s each on 16 vCPUs (AMD EPYC).", "melt and quench of the insulator on the channel with PET-MAD, 10 runs (297 atoms): 707 to 2,420 s each on 16 vCPUs (AMD EPYC, Intel Xeon).", "r²SCAN relaxation of the stack in the DFT code, 10 runs (387 atoms): 380 to 1,516 s each on 16 vCPUs (AMD EPYC, Intel Xeon)."]}